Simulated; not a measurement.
{"property": "XPS core-level shifts at a defect", "host": "4H-SiC", "formula": "SiC", "space_group": "P6_3mc", "defect": "Si on a site of C next to an interstitial H", "symbol": "Si_C–H_i(+1)", "charge": 1, "series": ["Core-level shifts of the host's atoms around an interstitial guest next to Si on a site of C in 4H-SiC"], "method": "Every value is calculated by DFT, and not measured, in the plane-wave PAW program VASP 6.6.1. The cell has 160 sites, on a lattice from r²SCAN in our DFT code, with one mean-value k-point, a cutoff of 410 eV and the PAW files C, H and Si_GW. The start is the lowest state of this charge in an earlier search of many sites, shapes and spins, in r²SCAN and HSE06. Its relaxation is in the meta-GGA r²SCAN, as a closed shell. That state's bonds, charges and core levels are used to choose at most three atoms, within 5.5 Å of the defect. On that structure, r²SCAN, the screened hybrid HSE06 and the GGA PBEsol give each one's binding energy as the difference of two total energies (ΔSCF), without and with a whole core hole. Its electron leaves the cell, the valence electrons relax, and the atoms and the other core electrons are held. The hole has no spin, and there is no spin–orbit coupling. Such an energy holds a constant of the PAW file, so only its shift is given, from a reference in the same supercell. Our own code aligns each cell with the perfect one by its far atoms' core levels, and takes out the potential of a charged defect's images, as Kumagai and Oba's point charges (Phys. Rev. B 89, 195205) in the crystal's calculated static permittivity. Bader charges are from critic2, with the smooth valence density summed in the whole density's basins, so they can differ from all-electron ones. The warm-ups start from neutral atoms' density, which in a charged cell draws a harmless warning from VASP's mixer (BRMIX).", "definitions": "A positive shift is to a higher binding energy. It's that between two peaks of one sample, with one Fermi level, in the limit of few defects. A defect that moves the Fermi level also moves all the peaks together, which isn't counted. A charged defect's own potential is counted, with no screening by free carriers or by a nearby defect of the other sign. The initial-state part is from the Kohn–Sham core level in the ground state, and the screening part is the rest, which is negative where the electrons screen the hole better than at the reference. The final state is the one that an SCF with a closed shell reached, and there are no satellites, widths or intensities. Few atoms lie beside a dilute defect, so a shift doesn't show that its peak could be seen. A small v is a vacancy.", "lab_check": "This method missed its lab check, whose mark was a mean miss of 25%. On 36 shifts of a host's atom with one or two known bonds changed, r²SCAN's mean miss was 0.63 eV, or 56% of the measured shifts' mean size (59% in HSE06 and 52% in PBEsol). Of the 34 that were measured at 0.3 eV or more, it gave 33 the right sign and 1 almost no shift, but it gave the smaller shift of Si–H in silicon the wrong sign. All are lines of O, C, Si, Ge or As, so no metal's line was checked, and none was measured at a lone defect in a bulk crystal. They are of the same bond at a surface, at an interface or in a film, where its strain, screening and charge differ. Our shift was too large in 13 of the 14 where our defect was charged (mostly O–H), and too small in 15 of the 22 where it was neutral. On 6 shifts between two forms of a guest, mostly in heavily doped or implanted samples, r²SCAN's mean miss was 2.55 eV (89%), with every sign right. Most of that miss is from two shifts in SiO₂ between forms of opposite charge, which it made about 2.5 times too large.", "known_error": "In our tests in r²SCAN, a cell about twice as large moved 35 shifts at 16 charged defects by a mean 0.02 eV (1.5% of their mean size) and at most 0.08, and 12 shifts at 6 neutral ones by a mean 0.04 eV (6%) and at most 0.15, at a deep defect in silicon. A cutoff of 600 eV with harder PAW files for the light elements moved 20 shifts by a mean 0.01 eV (0.7%). Like atoms' core levels in the perfect cells differ by up to 0.04 eV, and mostly by under 0.01, so a shift of under 0.1 eV means little. Searching 61 defects again, with three times the random moves, found a lower state at 7 of their 183 stable charges (4%).", "notes": ["H has no core level.", "In our tests on a few gas molecules, the frozen core of this PAW file for Si made Si 2p shifts about 10% larger than all-electron ΔSCF's in PySCF with bonds to F or Cl, and about 20% with bonds to O."], "lines": [{"line": "Si 2p", "atom": "Si1", "which": "part of the defect itself, on no site of Si's own or sharing one", "neighbours_in_r²SCAN": "1 H at 1.48 Å and 4 Si at 2.16 to 2.25 Å", "against": "the mean line of Si's sites in the perfect crystal", "shift_eV": {"r²SCAN": -1.37, "HSE06": -1.33, "PBEsol": -1.21}, "agreement_between_methods": "The three methods agree on the sign. They span 0.16 eV, or 12% of their mean size.", "parts_in_r²SCAN_eV": {"initial_state": -1.11, "screening": -0.26}, "alignment_and_images_included_in_r²SCAN_eV": 0.41, "reference_sites_in_r²SCAN": [{"share": 0.5, "neighbours": "4 C at 1.88 to 1.89 Å", "Bader_charge_e": 2.74, "shift_from_the_mean_eV": -0.02}, {"share": 0.5, "neighbours": "4 C at 1.89 to 1.90 Å", "Bader_charge_e": 2.73, "shift_from_the_mean_eV": 0.02}]}, {"line": "C 1s", "atom": "C19", "which": "of the C at and around the defect, the one with the largest initial-state shift, which is on or near a site of its own, 3.1 Å from the nearest part of the defect", "neighbours_in_r²SCAN": "4 Si at 1.85 to 1.90 Å", "against": "the line of C on the same kind of site in the perfect crystal", "shift_eV": {"r²SCAN": 0.42, "HSE06": 0.43, "PBEsol": 0.41}, "shift_from_the_mean_line_of_all_its_sites_eV": {"r²SCAN": 0.45, "HSE06": 0.45, "PBEsol": 0.43}, "agreement_between_methods": "The three methods agree on the sign. They span 0.02 eV, or 5% of their mean size.", "parts_in_r²SCAN_eV": {"initial_state": 0.52, "screening": -0.1}, "alignment_and_images_included_in_r²SCAN_eV": 0.39, "reference_sites_in_r²SCAN": [{"share": 0.5, "neighbours": "4 Si at 1.88 to 1.90 Å", "Bader_charge_e": -2.73, "shift_from_the_mean_eV": -0.03}, {"is_this_atom's": true, "share": 0.5, "neighbours": "4 Si at 1.89 Å", "Bader_charge_e": -2.73, "shift_from_the_mean_eV": 0.03}]}, {"line": "Si 2p", "atom": "Si12", "which": "of the Si at and around the defect, the one with the largest positive initial-state shift, which is on or near a site of its own, 2.6 Å from the nearest part of the defect", "neighbours_in_r²SCAN": "4 C at 1.88 to 1.91 Å", "against": "the line of Si on the same kind of site in the perfect crystal", "shift_eV": {"r²SCAN": 0.53, "HSE06": 0.54, "PBEsol": 0.52}, "shift_from_the_mean_line_of_all_its_sites_eV": {"r²SCAN": 0.52, "HSE06": 0.53, "PBEsol": 0.5}, "agreement_between_methods": "The three methods agree on the sign. They span 0.02 eV, or 4% of their mean size.", "parts_in_r²SCAN_eV": {"initial_state": 0.57, "screening": -0.04}, "alignment_and_images_included_in_r²SCAN_eV": 0.39, "reference_sites_in_r²SCAN": [{"is_this_atom's": true, "share": 0.5, "neighbours": "4 C at 1.88 to 1.89 Å", "Bader_charge_e": 2.74, "shift_from_the_mean_eV": -0.02}, {"share": 0.5, "neighbours": "4 C at 1.89 to 1.90 Å", "Bader_charge_e": 2.73, "shift_from_the_mean_eV": 0.02}]}], "structure_in_r²SCAN": {"shape": "One Si lies on a 4-fold site of C, with 1 H at 1.48 Å and 4 Si at 2.16 to 2.25 Å. One H lies between the sites, with 3 Si at 1.48 to 1.80 Å. Those two atoms are 1.48 Å apart. The site of C that holds Si is of kind 2 of 2, which has 4 Si at 1.89 Å in the perfect crystal.", "largest_force_eV_per_Å": 0.02, "triplet_above_the_closed_shell_at_this_structure_and_k_point_eV": 2.05, "nearest_and_most_shifted_atoms": {"columns": "atom, x, y and z (Å from the defect's middle), and initial-state shift (eV; C 1s and Si 2p) from its own site in the perfect crystal, or for one of the defect's own atoms from its reference", "rows": ["Si1 -0.516 -0.302 -0.436 -1.11", "H2 0.516 0.302 0.436 –", "Si3 -0.465 1.795 0.374 +0.45", "Si4 1.323 -1.301 0.373 +0.43", "Si5 -0.411 -0.238 -2.594 +0.22", "Si6 -2.233 -1.289 0.433 +0.16", "C7 1.120 2.467 -0.349 +0.47", "C8 2.697 -0.264 -0.348 +0.48", "C9 -0.461 1.554 2.230 +0.49", "C10 1.116 -1.176 2.230 +0.48", "Si11 2.642 1.526 0.296 +0.45", "Si12 -0.458 -0.265 2.808 +0.57", "C13 2.620 1.513 2.188 +0.38", "C14 -0.448 -2.073 -2.921 +0.47", "C15 -2.020 0.644 -2.923 +0.47", "C16 -2.026 -2.978 -0.344 +0.48", "C17 -3.593 -0.266 -0.344 +0.48", "C18 1.112 -2.989 -0.354 +0.50", "C19 -2.032 2.452 -0.355 +0.52"]}, "primitive_cell_Å": ["3.0779 0.0000 0.0000", "-1.5390 2.6655 0.0000", "0.0000 0.0000 10.0772"], "supercell_matrix": [[0, 4, 0], [2, -1, -1], [-5, -2, 0]], "nearest_image_Å": 12.3}, "run_times": ["r²SCAN relaxation in VASP, with core levels and a triplet's single point (161 atoms): 295 s on 16 vCPUs (AMD EPYC).", "r²SCAN relaxation of the perfect cell in VASP, with core levels and Bader charges (160 atoms): 369 s on 16 vCPUs (AMD EPYC).", "r²SCAN single point in VASP, and its Bader charges in critic2, 2 runs (160 to 161 atoms): 224 to 228 s each on 16 vCPUs (AMD EPYC).", "r²SCAN single points without a core hole and with each, in VASP, from a semilocal warm-up, 3 runs (160 to 161 atoms): 379 to 752 s each on 16 vCPUs (AMD EPYC).", "HSE06 single point without a core hole, in VASP, from a semilocal warm-up, 2 runs (160 to 161 atoms): 608 to 651 s each on 16 vCPUs (AMD EPYC).", "HSE06 single point with a core hole, in VASP, from a semilocal warm-up, 7 runs (160 to 161 atoms): 397 to 755 s each on 16 vCPUs (AMD EPYC, Intel Xeon).", "PBEsol single points without a core hole and with each, in VASP, from a semilocal warm-up, 3 runs (160 to 161 atoms): 191 to 417 s each on 16 vCPUs (AMD EPYC).", "PBEsol single point without a core hole, in VASP, from a semilocal warm-up (160 atoms): 72 s on 16 vCPUs (AMD EPYC)."]}